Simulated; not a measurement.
{"subject": "A step of wet etching: the Si–N bond of SiH₃–NHSiH₃, attacked in water by HF₂⁻, with 3 further water molecules", "context": "The cluster is a free molecule that stands for one site of hydrogen-rich nitride or polysilazane, with no lattice to hold it. The etchant is met in buffered and dilute HF. Clusters and etchants are crossed systematically, so this needn't be a workable etch, and one step's rate isn't a film's etch rate.", "cluster_smiles": "[SiH3][NH:2][SiH3:1]", "etchant_smiles": "[F-:3].F", "numbered_atoms": "1 is the centre, 2 leaves it, and 3 or an atom like it attacks. Protons on N, O, S and halogens are free to move, so the names are of the starting forms.", "total_charge": -1, "method": {"search": "A learned potential (OrbMol-v2), with a correction for the solvent that we fitted to DFT, searched at random for the complexes, intermediates and saddles, with protons passing directly or by way of the other molecules. It kept only paths on which the named etchant breaks the named bond, though a water may bind the centre too, and which leave the cluster's other bonds whole. So an attack by another of the molecules, on another bond or on a capping group may be faster. Most of that search ran on a quicker network that we taught to copy the potential, which then refined the lowest. All structures are closed shells, so no path by way of radicals, or of the solid's own electrons and holes, was searched.", "structures_and_vibrations": "B3LYP-D4 in PySCF, in a C-PCM continuum of water with SMD's radii (but at least 2 Å for metals), then converged the lowest candidates, followed each saddle downhill to both its ends by relaxations in short steps, and gave the vibrations, by differences of its forces. Its basis is def2-SVP on H to F, and def2-TZVP on heavier atoms without the main groups' f functions, with diffuse functions on N, chalcogens and halogens. Every structure, vibration and energy here is from DFT or beyond. ", "energies": "Final energies are single points by PySCF, in the def2-TZVPD basis with density fitting, in SMD's continuum of water at 25 °C, with SMD18's radii for Br and I and at least 2 Å for each metal. Elements past Kr have def2's scalar-relativistic core potentials, and there is no other relativity, no spin–orbit coupling and no counterpoise correction. The second continuum is C-PCM, with 1.2 times the van der Waals radii (1.32 Å for H, and at least 2.4 Å for metals) and no surface tensions. The values in a vacuum are on the same structures. There most ions with two or more negative charges don't bind their last electrons, which only the basis holds in. CCSD(T) is a composite estimate of its basis limit in a vacuum, with ωB97M-V's solvation energy added: Hartree–Fock in quadruple zeta, MP2's correlation extrapolated from triple and quadruple zeta (both by PySCF), and Psi4's DLPNO-CCSD(T) less its local MP2 in triple zeta, with its normal cut-offs, but for a tight one on pairs and looser ones on triples. The bases are jun-cc-pV(n+d)Z for H, B to F and Al to Cl, cc-pwCVnZ for the d block, and aug-cc-pwCVnZ less its highest diffuse shell for the heavier p block, with core potentials from Cu on. The d block's outer cores and the heavier p block's d shells are correlated, and other cores are frozen. On 14 small reactions of ours, the local approximation was 0.014 eV (0.6% of their mean size) from canonical CCSD(T) on average, and at most 0.04 eV (3%), and bound every complex a little too weakly.", "charges_and_bond_orders": "Charges, Wiberg's bond orders (both in intrinsic atomic orbitals) and frontier levels are ωB97M-V's in SMD. Atoms are numbered by their lines in that point's own structure, and angles are in degrees.", "free_energies": "A free energy adds to each method's energy the zero-point and thermal terms of a rigid rotor and harmonic oscillator, with Grimme's free-rotor entropy for soft modes, at 1 mol/L. Each state is the lowest arrangement that was found for it, with no symmetry number or entropy of conformers, so values are for one bond. Changes of conformer and of hydrogen bonds, the moves of protons away from an intermediate's centre or within the reactants' and products' complexes, and a metal's uptake of water are all taken to be fast.", "barriers_and_rates": "The barrier is the largest rise in free energy along the path, from the separate reactants, their complex, or any intermediate that is reached before that rise's top. B3LYP-D4, with estimated thermal terms, judges which minima off the path are so reached. But where such a minimum seemed deep enough to raise the barrier, and its way in lay within about 30 kJ/mol of that top, ωB97M-V at 25 °C settles it for all methods. Every method's barrier is along the path that is lowest by ωB97M-V, which needn't be its own lowest. Rates are Eyring's, with no tunnelling or recrossing. The continuum is that of pure water at 25 °C at every temperature, which is a rough stand-in for a hot or concentrated bath, and its own entropy is counted in the energy. Bringing molecules together costs a gas's entropy here, so a barrier from the separate reactants probably grows too fast with temperature, by roughly 15 kJ/mol in 100 K, and these rates give no reliable activation energy."}, "known_errors": "These calculations missed their check against measurements, in every method. On 31 measured rates of molecules in water, ωB97M-V's barriers are 13 kJ/mol (17%) off on average, which is over a hundredfold in rate. It orders 49 of 53 clearly different pairs of molecules' rates rightly, but its differences are about as far off as the measured ones are large. Against 19 etch rates of Si, Ge and their compounds, each taken as one site's barrier, it's 27 kJ/mol (30%) off, and orders only 16 of 21 clear pairs rightly, so it doesn't predict selectivities. Its 22 activation energies are 30 kJ/mol (51%) too low on average. No molecule tested an oxidation, fluoride's attack on Si, or any bond of Si or Ge but Si–O, and nothing tested HfO₂, ZrO₂, a low-k film or any III–V compound but AlN. For Si–N bonds, ωB97M-V's barriers are 38 kJ/mol (40%) too low on average against six etch rates of silicon nitride, and they wrongly make it faster than silica in dilute HF. In our own tests, three new searches in place of the one, with an earlier and less thorough way of following them up, moved 102 barriers by 4 kJ/mol (6%) on average, 13 of them by over 10, and by at most 26. Converging and vibrating the structures again in a triple-zeta basis on every atom moved 21 smaller cases' barriers by 1.2 kJ/mol (1.4%) on average, and by at most 4. The forces leave out the grid's response. Adding it, on a finer grid, moved 34 structures' free energies by 0.3 kJ/mol on average (0.4% of a typical barrier), and by at most 3.", "separate_reactants": {"about": "The zero of every level is the cluster alone at 1 mol/L, and the etchant together with its waters at 1 mol/L, each in the continuum. The etchant's waters are arranged as in a further search, for forms with fewer hydrogen bonds, whose softer vibrations lower the free energy. ", "cluster": {"centre": "Si3", "centre's_charge": 0.95, "centre's_neighbours": [{"atoms": "Si3–N2", "group": "NH(Si), which leaves", "length_ang": 1.728, "bond_order": 0.82, "charge": -1.19, "hydrogen_bonds_accepted": 0}, {"atoms": "Si3–H8", "group": "H", "length_ang": 1.487, "bond_order": 0.91, "charge": -0.18, "angle_from_the_leaving_atom": 112}, {"atoms": "Si3–H9", "group": "H", "length_ang": 1.482, "bond_order": 0.94, "charge": -0.16, "angle_from_the_leaving_atom": 108}, {"atoms": "Si3–H10", "group": "H", "length_ang": 1.488, "bond_order": 0.91, "charge": -0.18, "angle_from_the_leaving_atom": 112}], "highest_filled_eV": -9.619, "lowest_empty_eV": 1.093}, "etchant_with_its_waters": {"molecules": "HF₂⁻ + 3 H₂O", "highest_filled_eV": -11.33, "imaginary_modes_counted_as_real_per_cm": ["52i"]}}, "mechanism": "associative: the centre takes a new group, and the bond breaks afterwards", "lowest_path_found": [{"point": "the reactants' complex", "molecules": "Si₂H₇N + HF₂⁻ + 3 H₂O", "free_energy_at_25_C_kJ_per_mol": {"ωB97M-V": 36.1, "PBE0-D3(BJ)": 31.2, "r²SCAN-D4": 27.9, "LC-ωPBE-D3(BJ)": 38.5, "CCSD(T)": 41.7, "ωB97M-V in C-PCM": 35.4}, "energy_without_thermal_terms_by_ωB97M-V_kJ_per_mol": -30.3, "centre": "Si3", "centre's_charge": 0.93, "centre's_neighbours": [{"atoms": "Si3–N2", "group": "NH(Si), which leaves", "length_ang": 1.736, "bond_order": 0.81, "charge": -1.18, "hydrogen_bonds_accepted": 1}, {"atoms": "Si3–H13", "group": "H", "length_ang": 1.488, "bond_order": 0.91, "charge": -0.18, "angle_from_the_leaving_atom": 113}, {"atoms": "Si3–H14", "group": "H", "length_ang": 1.483, "bond_order": 0.94, "charge": -0.16, "angle_from_the_leaving_atom": 108}, {"atoms": "Si3–H15", "group": "H", "length_ang": 1.483, "bond_order": 0.93, "charge": -0.16, "angle_from_the_leaving_atom": 110}]}, {"point": "saddle 1", "what": "Between the two ends of its descents, Si3–F4 forms and H12 moves from F5 to N2.", "unstable_mode_per_cm": "471i", "that_mode_mostly_changes": ["N2–H12", "F5–H12"], "free_energy_at_25_C_kJ_per_mol": {"ωB97M-V": 54.5, "PBE0-D3(BJ)": 53.9, "r²SCAN-D4": 45.2, "LC-ωPBE-D3(BJ)": 57.0, "CCSD(T)": 62.5, "ωB97M-V in C-PCM": 58.6}, "energy_without_thermal_terms_by_ωB97M-V_kJ_per_mol": -6.4, "centre": "Si3", "centre's_charge": 0.97, "centre's_neighbours": [{"atoms": "Si3–N2", "group": "NH₂(Si), which leaves", "length_ang": 1.82, "bond_order": 0.67, "charge": -1.05, "hydrogen_bonds_accepted": 0}, {"atoms": "Si3–F4", "group": "F", "length_ang": 1.986, "bond_order": 0.26, "charge": -0.62, "hydrogen_bonds_accepted": 3, "angle_from_the_leaving_atom": 85}, {"atoms": "Si3–H13", "group": "H", "length_ang": 1.482, "bond_order": 0.91, "charge": -0.18, "angle_from_the_leaving_atom": 118}, {"atoms": "Si3–H14", "group": "H", "length_ang": 1.482, "bond_order": 0.91, "charge": -0.18, "angle_from_the_leaving_atom": 118}, {"atoms": "Si3–H15", "group": "H", "length_ang": 1.53, "bond_order": 0.81, "charge": -0.26, "angle_from_the_leaving_atom": 93}], "other_changing_bonds": [{"atoms": "N2–H12", "length_ang": 1.277, "bond_order": 0.44}, {"atoms": "F5–H12", "length_ang": 1.165, "bond_order": 0.39}], "other_imaginary_modes_counted_as_real_per_cm": ["13i"]}, {"point": "intermediate 1", "what": "an adduct", "molecules": "Si₂H₈NF + F⁻ + 3 H₂O", "free_energy_at_25_C_kJ_per_mol": {"ωB97M-V": -1.2, "PBE0-D3(BJ)": -0.3, "r²SCAN-D4": -3.3, "LC-ωPBE-D3(BJ)": 0.2, "CCSD(T)": 4.1, "ωB97M-V in C-PCM": 9.0}, "energy_without_thermal_terms_by_ωB97M-V_kJ_per_mol": -74.5, "centre": "Si3", "centre's_charge": 1.04, "centre's_neighbours": [{"atoms": "Si3–N2", "group": "NH₂(Si), which leaves", "length_ang": 2.142, "bond_order": 0.36, "charge": -0.96, "hydrogen_bonds_accepted": 0}, {"atoms": "Si3–F4", "group": "F", "length_ang": 1.716, "bond_order": 0.47, "charge": -0.67, "hydrogen_bonds_accepted": 0, "angle_from_the_leaving_atom": 179}, {"atoms": "Si3–H13", "group": "H", "length_ang": 1.483, "bond_order": 0.9, "charge": -0.2, "angle_from_the_leaving_atom": 86}, {"atoms": "Si3–H14", "group": "H", "length_ang": 1.482, "bond_order": 0.9, "charge": -0.2, "angle_from_the_leaving_atom": 85}, {"atoms": "Si3–H15", "group": "H", "length_ang": 1.481, "bond_order": 0.9, "charge": -0.2, "angle_from_the_leaving_atom": 85}]}, {"point": "held point 1", "what": "No lower saddle was found for this part, in which Si3–N2 breaks. In its place this is the structure relaxed with N2–Si3 held apart, from which DFT falls to the bonded side when it's let go.", "force_left_on_that_bond_eV_per_ang": 0.13, "free_energy_at_25_C_kJ_per_mol": {"ωB97M-V": 12.8, "PBE0-D3(BJ)": 17.7, "r²SCAN-D4": 11.5, "LC-ωPBE-D3(BJ)": 18.3, "CCSD(T)": 14.9, "ωB97M-V in C-PCM": 20.9}, "energy_without_thermal_terms_by_ωB97M-V_kJ_per_mol": -39.0, "centre": "Si3", "centre's_charge": 1.1, "centre's_neighbours": [{"atoms": "Si3–N2", "group": "NH₂(Si), which leaves", "length_ang": 3.816, "bond_order": 0, "charge": -1.05, "hydrogen_bonds_accepted": 0}, {"atoms": "Si3–F4", "group": "F", "length_ang": 1.633, "bond_order": 0.61, "charge": -0.6, "hydrogen_bonds_accepted": 0, "angle_from_the_leaving_atom": 180}, {"atoms": "Si3–H13", "group": "H", "length_ang": 1.477, "bond_order": 0.92, "charge": -0.17, "angle_from_the_leaving_atom": 73}, {"atoms": "Si3–H14", "group": "H", "length_ang": 1.478, "bond_order": 0.92, "charge": -0.17, "angle_from_the_leaving_atom": 73}, {"atoms": "Si3–H15", "group": "H", "length_ang": 1.476, "bond_order": 0.92, "charge": -0.17, "angle_from_the_leaving_atom": 73}], "other_imaginary_modes_counted_as_real_per_cm": ["51i"]}, {"point": "the products' complex", "molecules": "SiH₃F₂⁻ + SiH₅N + 3 H₂O", "free_energy_at_25_C_kJ_per_mol": {"ωB97M-V": -18.2, "PBE0-D3(BJ)": -11.1, "r²SCAN-D4": -19.2, "LC-ωPBE-D3(BJ)": -8.8, "CCSD(T)": -11.1, "ωB97M-V in C-PCM": -18.1}, "energy_without_thermal_terms_by_ωB97M-V_kJ_per_mol": -95.2, "centre": "Si3", "centre's_charge": 1.11, "centre's_neighbours": [{"atoms": "Si3–N2", "group": "NH₂(Si), which leaves", "length_ang": 4.367, "bond_order": 0, "charge": -1.01, "hydrogen_bonds_accepted": 1}, {"atoms": "Si3–F4", "group": "F", "length_ang": 1.846, "bond_order": 0.37, "charge": -0.64, "hydrogen_bonds_accepted": 2}, {"atoms": "Si3–F5", "group": "F", "length_ang": 1.749, "bond_order": 0.44, "charge": -0.69, "hydrogen_bonds_accepted": 0}, {"atoms": "Si3–H13", "group": "H", "length_ang": 1.485, "bond_order": 0.89, "charge": -0.22}, {"atoms": "Si3–H14", "group": "H", "length_ang": 1.486, "bond_order": 0.9, "charge": -0.22}, {"atoms": "Si3–H15", "group": "H", "length_ang": 1.485, "bond_order": 0.89, "charge": -0.23}]}], "barrier": {"at_25_C_kJ_per_mol": {"ωB97M-V": 54.5, "PBE0-D3(BJ)": 53.9, "r²SCAN-D4": 45.2, "LC-ωPBE-D3(BJ)": 57.0, "CCSD(T)": 62.5, "ωB97M-V in C-PCM": 58.6}, "range_over_the_methods_kJ_per_mol": 17.3, "that_range_as_percent_of_ωB97M-V's_barrier": 32, "by_ωB97M-V_it_runs": "from the separate reactants to saddle 1", "its_parts_by_ωB97M-V_kJ_per_mol": {"energy_in_a_vacuum": -24.9, "the_continuum": 18.5, "zero_point_energy": 5.7, "thermal_enthalpy": -2.9, "minus_T_times_entropy": 57.9}, "the_same_rise_by_the_structures'_B3LYP-D4_kJ_per_mol": 65.2}, "rates": [{"celsius": 25, "barrier_by_ωB97M-V_kJ_per_mol": 54.5, "log10_of_the_rate_per_second_with_1_mol_per_L_of_etchant": {"ωB97M-V": 3.3, "PBE0-D3(BJ)": 3.4, "r²SCAN-D4": 4.9, "LC-ωPBE-D3(BJ)": 2.8, "CCSD(T)": 1.8, "ωB97M-V in C-PCM": 2.5}, "log10_of_the_dilute_rate_constant_from_the_separate_reactants_by_ωB97M-V_L_per_mol_s": 3.3}, {"celsius": 80, "barrier_by_ωB97M-V_kJ_per_mol": 64.7, "log10_of_the_rate_per_second_with_1_mol_per_L_of_etchant": {"ωB97M-V": 3.3, "PBE0-D3(BJ)": 3.4, "r²SCAN-D4": 4.7, "LC-ωPBE-D3(BJ)": 2.9, "CCSD(T)": 2.1, "ωB97M-V in C-PCM": 2.7}}], "another_path": {"mechanism": "associative: the centre takes a new group, and the bond breaks afterwards", "points": ["the reactants' complex", {"point": "saddle 2", "what": "Between the two ends of its descents, Si3–F4 forms.", "unstable_mode_per_cm": "95i", "that_mode_mostly_changes": ["Si3–F4"], "free_energy_at_25_C_kJ_per_mol": {"ωB97M-V": 62.4, "PBE0-D3(BJ)": 59.9, "r²SCAN-D4": 51.5, "LC-ωPBE-D3(BJ)": 66.7, "CCSD(T)": 72.3, "ωB97M-V in C-PCM": 62.1}, "energy_without_thermal_terms_by_ωB97M-V_kJ_per_mol": -15.2, "centre": "Si3", "centre's_charge": 0.95, "centre's_neighbours": [{"atoms": "Si3–N2", "group": "NH(Si), which leaves", "length_ang": 1.755, "bond_order": 0.77, "charge": -1.16, "hydrogen_bonds_accepted": 1}, {"atoms": "Si3–F4", "group": "F", "length_ang": 2.257, "bond_order": 0.16, "charge": -0.68, "hydrogen_bonds_accepted": 2, "angle_from_the_leaving_atom": 83}, {"atoms": "Si3–H13", "group": "H", "length_ang": 1.482, "bond_order": 0.91, "charge": -0.18, "angle_from_the_leaving_atom": 119}, {"atoms": "Si3–H14", "group": "H", "length_ang": 1.517, "bond_order": 0.84, "charge": -0.24, "angle_from_the_leaving_atom": 97}, {"atoms": "Si3–H15", "group": "H", "length_ang": 1.481, "bond_order": 0.91, "charge": -0.18, "angle_from_the_leaving_atom": 117}]}, {"point": "intermediate 2", "what": "an adduct", "molecules": "Si₂H₇NF⁻ + HF + 3 H₂O", "free_energy_at_25_C_kJ_per_mol": {"ωB97M-V": 54.7, "PBE0-D3(BJ)": 52.8, "r²SCAN-D4": 44.6, "LC-ωPBE-D3(BJ)": 60.5, "CCSD(T)": 62.9, "ωB97M-V in C-PCM": 54.4}, "energy_without_thermal_terms_by_ωB97M-V_kJ_per_mol": -24.8, "centre": "Si3", "centre's_charge": 0.99, "centre's_neighbours": [{"atoms": "Si3–N2", "group": "NH(Si), which leaves", "length_ang": 1.768, "bond_order": 0.74, "charge": -1.16, "hydrogen_bonds_accepted": 1}, {"atoms": "Si3–F4", "group": "F", "length_ang": 1.946, "bond_order": 0.28, "charge": -0.65, "hydrogen_bonds_accepted": 2, "angle_from_the_leaving_atom": 87}, {"atoms": "Si3–H13", "group": "H", "length_ang": 1.491, "bond_order": 0.89, "charge": -0.21, "angle_from_the_leaving_atom": 121}, {"atoms": "Si3–H14", "group": "H", "length_ang": 1.546, "bond_order": 0.79, "charge": -0.28, "angle_from_the_leaving_atom": 92}, {"atoms": "Si3–H15", "group": "H", "length_ang": 1.491, "bond_order": 0.88, "charge": -0.21, "angle_from_the_leaving_atom": 120}]}, {"point": "saddle 3", "what": "Between the two ends of its descents, H12 moves from F5 to N2.", "unstable_mode_per_cm": "331i", "that_mode_mostly_changes": ["N2–H12", "F5–H12"], "free_energy_at_25_C_kJ_per_mol": {"ωB97M-V": 55.2, "PBE0-D3(BJ)": 54.0, "r²SCAN-D4": 43.9, "LC-ωPBE-D3(BJ)": 60.1, "CCSD(T)": 64.3, "ωB97M-V in C-PCM": 57.7}, "energy_without_thermal_terms_by_ωB97M-V_kJ_per_mol": -20.7, "centre": "Si3", "centre's_charge": 1.0, "centre's_neighbours": [{"atoms": "Si3–N2", "group": "NH(Si), which leaves", "length_ang": 1.821, "bond_order": 0.66, "charge": -1.06, "hydrogen_bonds_accepted": 1}, {"atoms": "Si3–F4", "group": "F", "length_ang": 1.887, "bond_order": 0.31, "charge": -0.65, "hydrogen_bonds_accepted": 2, "angle_from_the_leaving_atom": 86}, {"atoms": "Si3–H13", "group": "H", "length_ang": 1.488, "bond_order": 0.9, "charge": -0.19, "angle_from_the_leaving_atom": 119}, {"atoms": "Si3–H14", "group": "H", "length_ang": 1.488, "bond_order": 0.9, "charge": -0.19, "angle_from_the_leaving_atom": 119}, {"atoms": "Si3–H15", "group": "H", "length_ang": 1.544, "bond_order": 0.78, "charge": -0.28, "angle_from_the_leaving_atom": 91}], "other_changing_bonds": [{"atoms": "N2–H12", "length_ang": 1.327, "bond_order": 0.39}, {"atoms": "F5–H12", "length_ang": 1.123, "bond_order": 0.43}]}, "intermediate 1", "held point 1", "the products' complex"], "barrier_at_25_C_kJ_per_mol": {"ωB97M-V": 62.4, "PBE0-D3(BJ)": 59.9, "r²SCAN-D4": 51.5, "LC-ωPBE-D3(BJ)": 66.7, "CCSD(T)": 72.3, "ωB97M-V in C-PCM": 62.1}}, "net_reaction": {"about": "That bond's reaction with the neutral reagent, between separate molecules in the continuum with no explicit water, each at 1 mol/L but for water, which is pure. Against eight measured equilibria, ωB97M-V's net reactions are 28 kJ/mol (109%) too favourable for the four in which HF replaces a borate's OH, and 6 (47%) off on average for the rest. Against the NBS tables (Wagman et al., J. Phys. Chem. Ref. Data 11, Suppl. 2, 1982), ωB97M-V in SMD hydrates a lone HF 14 kJ/mol (43%) too weakly, and a water 4 kJ/mol (16%) too strongly, which by itself makes the side with HF too high.", "smiles": "F + [SiH3]N[SiH3] >> F[SiH3] + N[SiH3]", "free_energy_at_25_C_kJ_per_mol": {"ωB97M-V": -62.2, "PBE0-D3(BJ)": -56.7, "r²SCAN-D4": -65.0, "LC-ωPBE-D3(BJ)": -57.3, "CCSD(T)": -60.4, "ωB97M-V in C-PCM": -63.7}, "energy_without_thermal_terms_by_ωB97M-V_kJ_per_mol": -60.4}, "other_saddles_or_held_points": {"about": "These are the structures' own B3LYP-D4 energies, with no thermal terms, above the reactants' complex. None is on the paths above.", "list": [{"between": ["intermediate 1", "an adduct"], "is_a_saddle": true, "energy_kJ_per_mol": 8.6, "changing_bonds_ang": ["Si–F 2.27"]}, {"between": ["the products' complex", "an adduct"], "is_a_saddle": true, "energy_kJ_per_mol": 9.2, "changing_bonds_ang": ["N–Si 3.28"]}]}, "starts_in_the_search": 9940, "series": ["Si–NHSiH₃, with NH₂ or H on the centre, in which what changes is the number of H groups on the centre", "SiH₃–NHSiH₃ with each etchant"], "structures_ang": {"the separate cluster": ["Si 0.939 0.065 -1.258", "N -0.004 0.612 0.083", "Si -0.938 -0.284 1.228", "H 2.367 0.458 -1.127", "H 0.448 0.623 -2.547", "H 0.842 -1.413 -1.302", "H -0.006 1.626 0.224", "H -2.368 0.123 1.211", "H -0.835 -1.718 0.870", "H -0.444 -0.092 2.618"], "the reactants' complex": ["Si -0.517 2.025 0.934", "N 0.756 0.983 0.379", "Si 2.424 1.019 0.862", "F 0.269 -0.003 -2.320", "F -2.001 -0.272 -2.271", "O 1.171 -2.381 -1.303", "O -0.171 -1.747 1.121", "O -2.680 -1.627 -0.063", "H -0.264 2.331 2.363", "H -0.593 3.308 0.184", "H -1.824 1.338 0.789", "H 0.619 0.652 -0.591", "H 3.235 2.007 0.099", "H 2.474 1.383 2.299", "H 3.030 -0.319 0.658", "H -0.896 -0.134 -2.304", "H 0.904 -1.548 -1.749", "H 0.751 -2.296 -0.420", "H 0.144 -0.826 1.004", "H -1.087 -1.729 0.756", "H -3.270 -1.056 0.452", "H -2.473 -1.109 -0.877"], "saddle 1": ["Si 2.025 1.764 -1.260", "N 0.657 0.789 -0.677", "Si 1.023 -0.938 -0.235", "F -0.587 -0.788 0.918", "F -1.051 0.778 -2.422", "O -2.804 -0.461 -0.711", "O -0.994 1.630 2.017", "O -1.237 -2.909 2.447", "H 2.343 1.352 -2.643", "H 3.208 1.589 -0.386", "H 1.589 3.180 -1.236", "H -0.224 0.778 -1.601", "H 1.728 -1.187 1.045", "H 0.238 -2.011 -0.890", "H 2.244 -0.991 -1.155", "H -0.318 1.776 2.695", "H -2.107 -0.644 -0.048", "H -1.004 -2.144 1.874", "H -2.305 -0.001 -1.420", "H -0.886 0.689 1.755", "H 0.155 1.273 0.079", "H -1.691 -3.526 1.855"], "intermediate 1": ["Si -0.847 0.255 -2.065", "N -0.920 -0.226 -0.359", "Si -0.496 -2.291 0.021", "F -0.153 -3.942 0.344", "F 0.916 1.276 1.134", "O 2.716 0.529 -0.610", "O 0.509 -0.067 3.339", "O -0.318 3.486 0.473", "H 0.300 -0.443 -2.686", "H -0.675 1.722 -2.195", "H -2.114 -0.168 -2.701", "H -0.253 0.321 0.224", "H -1.471 -2.573 -1.059", "H -0.989 -1.997 1.387", "H 0.894 -1.940 -0.351", "H -0.064 -0.802 3.074", "H 2.046 0.811 0.068", "H -0.520 3.383 -0.469", "H 2.470 -0.384 -0.821", "H 0.664 0.442 2.499", "H -1.849 -0.039 0.033", "H 0.156 2.648 0.719"], "held point 1": ["Si -1.100 0.406 -2.050", "N -1.280 0.509 -0.344", "Si -0.068 -3.080 0.111", "F 0.453 -4.617 0.299", "F 1.025 1.397 1.239", "O 2.611 0.444 -0.590", "O 0.153 -0.106 3.177", "O 0.232 3.765 0.490", "H 0.044 -0.488 -2.360", "H -0.843 1.697 -2.758", "H -2.347 -0.165 -2.619", "H -0.482 0.814 0.227", "H -1.048 -3.092 -0.994", "H -0.685 -2.679 1.393", "H 1.118 -2.263 -0.210", "H -0.412 -0.769 2.753", "H 1.998 0.791 0.115", "H -0.417 3.592 -0.207", "H 2.181 -0.361 -0.913", "H 0.483 0.461 2.427", "H -2.149 0.884 0.033", "H 0.531 2.860 0.780"], "the products' complex": ["Si -1.825 -0.918 -1.279", "N -2.225 -0.594 0.386", "Si 0.500 2.791 -0.048", "F 1.498 1.352 0.539", "F -0.447 4.153 -0.604", "O 1.430 -2.726 0.508", "O 0.208 -0.681 1.831", "O 2.407 -0.638 -1.138", "H -0.819 0.080 -1.705", "H -2.980 -0.847 -2.215", "H -1.258 -2.286 -1.346", "H -2.554 0.353 0.587", "H 0.907 2.440 -1.433", "H 1.374 3.664 0.778", "H -0.691 2.151 0.567", "H -2.868 -1.254 0.829", "H 0.985 -2.036 1.066", "H 2.116 -3.106 1.077", "H -0.673 -0.661 1.371", "H 0.689 0.082 1.442", "H 2.125 -1.429 -0.629", "H 2.102 0.111 -0.586"], "saddle 2": ["Si 0.988 1.445 2.146", "N 0.723 0.432 0.760", "Si 2.029 -0.172 -0.245", "F 0.460 -1.664 -0.879", "F -3.332 -1.343 -0.685", "O -1.298 -2.636 0.860", "O -0.903 1.973 -1.063", "O -1.519 -0.522 -1.994", "H 1.952 0.874 3.125", "H 1.514 2.766 1.720", "H -0.316 1.635 2.829", "H -0.073 -0.203 0.840", "H 2.683 -1.449 0.129", "H 3.084 0.830 0.182", "H 1.951 0.095 -1.700", "H -2.544 -0.959 -1.276", "H -2.110 -2.264 0.468", "H -0.590 -2.328 0.242", "H -0.341 2.499 -1.653", "H -0.278 1.548 -0.425", "H -0.709 -0.990 -1.613", "H -1.370 0.432 -1.769"], "intermediate 2": ["Si 1.038 1.472 2.112", "N 0.653 0.420 0.789", "Si 1.915 -0.281 -0.231", "F 0.572 -1.554 -0.833", "F -3.320 -1.391 -0.720", "O -1.284 -2.695 0.806", "O -0.927 1.977 -1.048", "O -1.522 -0.490 -2.022", "H 2.066 0.924 3.039", "H 1.532 2.785 1.627", "H -0.209 1.695 2.890", "H -0.184 -0.150 0.920", "H 2.669 -1.493 0.200", "H 2.968 0.741 0.258", "H 1.999 0.092 -1.672", "H -2.556 -0.979 -1.297", "H -2.086 -2.319 0.397", "H -0.557 -2.338 0.250", "H -0.355 2.509 -1.623", "H -0.311 1.544 -0.404", "H -0.711 -0.934 -1.658", "H -1.390 0.464 -1.779"], "saddle 3": ["Si 2.125 1.270 -0.910", "N 0.790 0.168 -0.543", "Si 1.237 -1.471 0.114", "F -0.462 -1.471 0.935", "F -0.502 -0.225 -2.585", "O -2.517 -0.808 -0.784", "O -0.913 0.541 2.657", "O -2.233 1.751 0.471", "H 1.543 2.627 -1.052", "H 2.757 0.864 -2.183", "H 3.134 1.281 0.174", "H 0.118 -0.046 -1.667", "H 1.795 -1.570 1.490", "H 0.765 -2.687 -0.602", "H 2.606 -1.404 -0.596", "H -1.508 0.261 3.368", "H -1.880 -1.156 -0.124", "H -1.799 1.428 1.290", "H -1.950 -0.639 -1.564", "H -0.754 -0.269 2.120", "H 0.063 0.628 0.017", "H -2.416 0.925 -0.025"]}, "run_times": ["search by a learned potential (OrbMol-v2) plus a model of solvation, 2 runs (12 to 22 atoms): 333 to 1,223 s each on 16 vCPUs (AMD EPYC).", "convergence of saddles, with the descents to their ends, by B3LYP-D4 in C-PCM water, in PySCF, 6 runs (22 atoms): 180 to 904 s each on 8 vCPUs (AMD EPYC, Intel Xeon).", "relaxation of the lowest candidates by B3LYP-D4 in C-PCM water, in PySCF, 6 runs (22 atoms): 38 to 309 s each on 8 vCPUs (AMD EPYC, Intel Xeon).", "vibrations by B3LYP-D4 in C-PCM water, in PySCF, 8 runs (22 atoms): 276 to 448 s each on 16 vCPUs (AMD EPYC, Intel Xeon).", "search by a learned potential (OrbMol-v2) plus a model of solvation, 4 runs (2 to 10 atoms): 11 to 133 s each on 4 vCPUs (AMD EPYC).", "relaxation of the lowest candidates by B3LYP-D4 in C-PCM water, in PySCF, 5 runs (2 to 12 atoms): 12 to 105 s each on 4 vCPUs (AMD EPYC).", "vibrations by B3LYP-D4 in C-PCM water, in PySCF, 5 runs (2 to 12 atoms): 7 to 189 s each on 4 vCPUs (AMD EPYC).", "def2-TZVPD single points in PySCF, in four functionals in SMD water, and in ωB97M-V also in C-PCM and a vacuum, 13 runs (2 to 22 atoms): 11 to 454 s each on 4 vCPUs (AMD EPYC, Intel Xeon)."]}